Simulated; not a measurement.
{"formula": "MgCo4P12O36", "space_group": "P1", "property": "band gap", "method": {"name": "HSE06, without phonons or spin–orbit coupling", "program": "dft", "known_error": "In our tests on 44 magnetic insulators of 3d metals, HSE06 missed the measured gap, mostly an edge of absorption, by 0.7 eV on average, and was usually too wide."}, "notes": ["HSE06 can hold up moments and open a false gap in a compound that is really a metal, as many with one d electron or a mixed valence are.", "Coordinates of k are in the reciprocal axes of the conventional cell.", "The remaining notes are on the crystal's structure and ground state.", "r²SCAN+U can choose the wrong magnetic order, or give one to a crystal that really has none."], "caution": "The crystal's structure or ground state is in some doubt; see the notes after the results.", "values": {"band_gap_eV": 0.07, "gap_type": "direct", "valence_top_at": "zone-boundary point k = (0.5, 0.5, −0.5)", "conduction_bottom_at": "zone-boundary point k = (0.5, 0.5, −0.5)", "least_direct_gap_eV": 0.07, "sizes_of_the_largest_moments_within_atomic_spheres_μB": {"Co": 3.21}}, "structure": {"cell": {"a": 8.391, "b": 8.488, "c": 8.612, "alpha": 91.27, "beta": 90.38, "gamma": 90.24}, "sites": [["Mg", "1a", 0.0011, -0.0003, -0.0001], ["Co", "1a", 0.0228, 0.282, 0.7609], ["Co", "1a", 0.293, 0.7637, 0.9607], ["Co", "1a", 0.5223, 0.4915, 0.4658], ["Co", "1a", 0.7712, 0.9868, 0.2733], ["P", "1a", 0.1209, 0.8081, 0.2953], ["P", "1a", 0.184, 0.3157, 0.4297], ["P", "1a", 0.3352, 0.1471, 0.9246], ["P", "1a", 0.3536, 0.8283, 0.5591], ["P", "1a", 0.4478, 0.4394, 0.0644], ["P", "1a", 0.4648, 0.1205, 0.421], ["P", "1a", 0.6212, 0.949, 0.9188], ["P", "1a", 0.6844, 0.4563, 0.8052], ["P", "1a", 0.8295, 0.6178, 0.2932], ["P", "1a", 0.856, 0.9353, 0.6642], ["P", "1a", 0.9454, 0.3163, 0.1763], ["P", "1a", 0.9661, 0.6546, 0.8093], ["O", "1a", 0.0044, 0.67, 0.3499], ["O", "1a", 0.0204, 0.9404, 0.2324], ["O", "1a", 0.0352, 0.7609, 0.9361], ["O", "1a", 0.0608, 0.5162, 0.7605], ["O", "1a", 0.0566, 0.2626, 0.5354], ["O", "1a", 0.1058, 0.3601, 0.2682], ["O", "1a", 0.1935, 0.8585, 0.4592], ["O", "1a", 0.2446, 0.0093, 0.9884], ["O", "1a", 0.2475, 0.7491, 0.1908], ["O", "1a", 0.2566, 0.2295, 0.7942], ["O", "1a", 0.2885, 0.1688, 0.3723], ["O", "1a", 0.2908, 0.4479, 0.4819], ["O", "1a", 0.3037, 0.7992, 0.7208], ["O", "1a", 0.336, 0.5383, 0.9747], ["O", "1a", 0.3741, 0.2643, 0.0652], ["O", "1a", 0.432, 1.0015, 0.558], ["O", "1a", 0.4626, 0.7181, 0.4743], ["O", "1a", 0.4951, 0.4766, 0.2269], ["O", "1a", 0.5092, 0.0938, 0.8752], ["O", "1a", 0.5233, 0.8163, 0.9721], ["O", "1a", 0.5381, 0.0356, 0.2867], ["O", "1a", 0.5491, 0.2627, 0.4882], ["O", "1a", 0.5605, 0.5117, 0.6949], ["O", "1a", 0.6068, 0.4114, 0.9657], ["O", "1a", 0.6913, 0.9089, 0.7516], ["O", "1a", 0.7486, 0.7525, 0.2207], ["O", "1a", 0.7503, 0.5391, 0.427], ["O", "1a", 0.7573, 0.0029, 0.0213], ["O", "1a", 0.7924, 0.6046, 0.8619], ["O", "1a", 0.7912, 0.3241, 0.7575], ["O", "1a", 0.8219, 0.9754, 0.5028], ["O", "1a", 0.8372, 0.2148, 0.2654], ["O", "1a", 0.8717, 0.4882, 0.1598], ["O", "1a", 0.9296, 0.762, 0.6638], ["O", "1a", 0.9617, 0.0397, 0.7657], ["O", "1a", 0.9953, 0.2524, 0.0191]], "relaxed_in": "r²SCAN+U (U = 2.3 eV on Co)", "starting_structure": "a calculated one from the Materials Project"}, "ground_state": {"method": "r²SCAN+U", "program": "dft", "energy_above_hull_meV_per_atom": 23, "band_gap_eV": 0.0, "magnetic_order": "ferromagnetic", "kind_of_order_is_decided_in_this_method": false}, "notes_on_the_results": {"notes": ["Both edges belong to the minority spin.", "The valence bands are as high at the zone-boundary point k = (0, 0.5, −0.5), to within 0.01 eV.", "The remaining notes are on the crystal's structure and ground state.", "The magnetic order is undecided, since the lowest states are too close to rank with confidence.", "The ground state's Fermi level lies less than 0.1 eV above a gap of about 0.5 eV, with 2 electrons between them for every 53 atoms, and less than 0.1 eV below a gap of about 0.6 eV, with 1 hole between them for every 53 atoms.", "The crystal comes out as a metal with its U, which suits insulators: a U favours moments, and an order of charges or orbitals that would open a gap can be missed."]}, "run_times": {"this_property": ["HSE06 single point with band energies, 3 runs (53 atoms, 16 k-points, spin-polarised): from 4.5 min (bands at 7 k-points) to 6.6 min (bands at 4 k-points) on 32 vCPUs, summing to 16 min.", "PBEsol+U single point, 2 runs (53 atoms, 4 k-points, spin-polarised): 33 to 42 s each on 4 vCPUs (Intel Xeon).", "PBEsol+U search for the lowest filling of the orbitals (53 atoms, 4 k-points, spin-polarised, light settings): 15 min on 16 vCPUs (AMD EPYC).", "Together these used 13 vCPU-hours."]}}